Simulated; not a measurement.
{"formula": "HfRhPdAl", "space_group": "F-43m", "property": "orbital make-up of the electronic states", "method": {"name": "r²SCAN, with Löwdin's projections of the states", "program": "our DFT code", "known_error": "In our tests on 61 crystals, our DFT code and VASP agreed within 0.05 eV on a centre and 1 point on a share nine times in ten, but another choice of orbitals often changes a share by 10 to 60% of itself, and typically moves a centre by 0.1 eV, or by 0.3 for an early metal's d and 0.7 for a metal's p."}, "notes": ["Our DFT code projects the states on free atoms' orbitals, made orthogonal by Löwdin's method, and our own script averages over energy, so counts and shares are approximate.", "A shell's centre is the mean energy of the middle 80% of its filled states, over all its element's atoms, and its marks are the means around their 10% and 90% points. Its count includes its share of the bonds, so a formally empty shell has one too.", "Energies are from the Fermi level, and states are counted down to −12 eV, or −17 for Hf 5d and Al 3p. A shell may have gaps between its marks, so its centre is a mean and needn't be a level. Weight in a distant band can pull a mark far out, and the centre too.", "Densities of states are of both spins, and are converged to about 5%, except beside narrow peaks and in dips. Those at the Fermi level are averaged over about 0.1 eV, so beside a steep edge they take in its tail.", "The rest of the states lies in shells that aren't named, such as most elements' outer s, or in no orbital, as between the atoms. Most metals' empty p shells aren't projected on, so their neighbours' counts and shares take in part of that weight.", "These states are calculated without spin–orbit coupling, which would split Hf 5d."], "values": {"filled_shells": {"Hf 5d": {"electrons_per_atom": 2.8, "centre_eV": -3.41, "lower_mark_eV": -6.1, "upper_mark_eV": -0.6}, "Rh 4d": {"electrons_per_atom": 8.4, "centre_eV": -3.07, "lower_mark_eV": -5.0, "upper_mark_eV": -1.5}, "Pd 4d": {"electrons_per_atom": 9.2, "centre_eV": -4.2, "lower_mark_eV": -5.4, "upper_mark_eV": -2.3}, "Al 3p": {"electrons_per_atom": 2.3, "centre_eV": -3.58, "lower_mark_eV": -6.1, "upper_mark_eV": -0.5}}, "states_at_the_fermi_level_per_eV_per_atom": 0.56, "mean_states_per_eV_per_atom_in_ranges_from_the_fermi_level": {"−1.5 to 0 eV": 0.4, "−0.3 to 0 eV": 0.58, "0 to 0.3 eV": 0.53, "0 to 1.5 eV": 0.45}, "shares_at_the_fermi_level_percent": {"Rh 4d": 29, "Hf 5d": 24, "Al 3p": 20, "Pd 4d": 15, "the rest": 11}, "states_at_the_fermi_level_per_eV_per_atom_of_its_element": {"Hf 5d": 0.55, "Rh 4d": 0.65, "Pd 4d": 0.33, "Al 3p": 0.46}}, "structure": {"cell": {"a": 6.328}, "sites": [["Hf", "4a", 0, 0, 0], ["Rh", "4c", 0.25, 0.25, 0.25], ["Pd", "4d", 0.75, 0.75, 0.75], ["Al", "4b", 0.5, 0.5, 0.5]], "relaxed_in": "r²SCAN", "starting_structure": "a calculated one from the Open Quantum Materials Database"}, "ground_state": {"method": "r²SCAN", "program": "our DFT code", "energy_above_hull_meV_per_atom": 39, "magnetic_order": "none"}, "notes_on_the_results": {"notes": ["Within 1.5 eV of the Fermi level the density of states, per eV and atom and averaged over about 0.1 eV, is highest (0.76) at −0.55 eV. It stays above half of that from −0.78 to +0.93 eV. Within 1.5 eV of the Fermi level it is lowest (0.097) at −1.00 eV."]}, "run_times": {"this_property": ["Our DFT code, r²SCAN single point with density of states (4 atoms, 10×10×10 k-mesh, 18×18×18 k-mesh for the density of states): 21 s on 4 vCPUs (AMD EPYC)."]}}